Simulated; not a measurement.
{"formula": "MnAu5Bi", "space_group": "P4/mmm", "property": "plasma frequency and Fermi velocity", "method": {"name": "r²SCAN", "program": "The DFT code and BoltzTraP2 26.3.1", "known_error": "In our tests on 28 metals, its plasma frequencies missed the measured ones by 13% in the median and were mostly too high, most of all in the magnets Fe and FeSn, at 1.7 and 2.6 times the measured."}, "notes": ["BoltzTraP2 interpolated the bands from 6256 irreducible k-points. The sums over the Fermi surface are at 300 K, without spin–orbit coupling, averaged over magnetic domains. The plasma frequency is Drude's, unscreened. All electrons are taken to have one mean free path λ, which isn't calculated. Correlations that make electrons heavier are left out.", "These are the figures of the magnetic order that is given, and can change much with that order.", "The remaining notes are on the crystal's structure and ground state.", "r²SCAN can give a metal moments that are too large, or that the real one lacks, and can choose the wrong order."], "structure": {"cell": {"a": 4.025, "c": 8.711}, "sites": [["Mn", "1a", 0, 0, 0], ["Au", "1c", 0.5, 0.5, 0], ["Au", "4i", 0, 0.5, 0.2378], ["Bi", "1d", 0.5, 0.5, 0.5]], "relaxed_in": "r²SCAN", "starting_structure": "a calculated one from the Alexandria database"}, "values": {"plasma_frequency_eV": 5.03, "rms_fermi_velocity_1e5_m_per_s": 7.64, "resistivity_times_mean_free_path_1e-16_ohm_m2": 15.9, "lowest_plasma_frequency_eV": 4.91, "highest_plasma_frequency_eV": 5.09, "resistivity_times_mean_free_path_along_best_axis_1e-16_ohm_m2": 15.2, "resistivity_times_mean_free_path_along_worst_axis_1e-16_ohm_m2": 17.4}, "ground_state": {"method": "r²SCAN", "program": "dft", "energy_above_hull_meV_per_atom": 77, "magnetic_order": "antiferromagnetic"}, "notes_on_the_results": {"notes": ["The plasma frequency is 5.09 eV in the ab plane and 4.91 along c, with a root mean square of 5.03. On their own k-mesh, these sums have 0.33 states per eV and atom at the Fermi level.", "The resistivity times λ is 15.2 × 10⁻¹⁶ Ω m² in the ab plane and 17.4 along c, with a harmonic mean of 15.9."]}, "run_times": {"this_property": ["r²SCAN single point with band energies, 35 runs (14 atoms, 288 k-points, spin-polarised): from 36 s (bands at 56 k-points) to 2.0 min (bands at 320 k-points) on 16 vCPUs (AMD EPYC), summing to 38 min.", "BoltzTraP2, band interpolation and Boltzmann transport, 5 runs (14 atoms): from 10 s (14 bands, 56 irreducible k-points) to 62 s (16 bands, 2,333 irreducible k-points) on 4 vCPUs (AMD EPYC), summing to 2.1 min.", "BoltzTraP2, band interpolation and Boltzmann transport (14 atoms, 16 bands, 6,256 irreducible k-points): 2.3 min on 32 vCPUs (Intel Xeon).", "Together these used 11 vCPU-hours."]}}